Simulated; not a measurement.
{"formula": "Na2AgPuBr8", "space_group": "P2/m", "property": "relaxed structure and formation energy", "method": {"name": "r²SCAN+rVV10", "program": "dft", "known_error": "On compounds of Pa to Cm in our tests, with or without rVV10, it missed over 50 measured formation enthalpies by 0.07 to 0.08 eV per atom and 147 volumes by 2.2% on average."}, "notes": ["A learned potential took the relaxation's first steps, and DFT finished it. No distortion of lower symmetry was looked for, except any that an order of spins or orbitals brings, so the crystal may be unstable against one.", "The values with spin–orbit coupling rest on a further run, with no atom moved and the spins started along c. All the others leave it out. With Pa to Cm we haven't tested the coupling's effect on the formation energy against measurement, and it can differ much between functionals and between programs.", "The hull is built from a list of measured and predicted phases of these elements, in the same method. Most of those were relaxed by a learned potential and then loosely by DFT, which in a few left the potential's cell as it was.", "In our tests the cohesive energies of 22 transition metals missed by 0.4 eV per atom on average, and a compound carries its elements' errors in proportion.", "In our tests the cohesive energies of Th to Cm missed by up to 1 eV per atom.", "The density takes Pu's mass number as 244.", "A label such as Br1 counts that element's sites, in the structure's order.", "The formation energy is relative to bcc Na, fcc Ag, distorted δ-Pu (not its usual form, antiferromagnetic in r²SCAN+rVV10, unlike the real metal) and solid Br₂.", "Our list of phases has no other structure of this formula, so none was compared.", "A partly filled 5f shell has several states in r²SCAN, and a calculation can end in one that is up to 0.1 eV per atom above the lowest, with another gap and another ranking of the magnetic orders.", "The moments on plutonium are the spins alone, without the orbital moment, which opposes the spin and is usually as large or larger. The real moments on plutonium, and their order, may be quite different, or they may vanish. With five 5f electrons plutonium's real moment is about 1 μB at most, and with six it is zero, so a larger spin here doesn't mean a larger real moment.", "Plutonium has no stable isotope, so this crystal is radioactive.", "Without a U, r²SCAN+rVV10 can turn an insulating oxide or halide with moments into a metal.", "r²SCAN+rVV10 can give a metal moments that are too large, or that the real one lacks, and can choose the wrong order."], "caution": "Some of these results are doubtful; see the notes after them.", "values": {"formation_energy_eV_per_atom": -1.277, "energy_above_hull_meV_per_atom": 60, "cohesive_energy_eV_per_atom": 3.03, "band_gap_eV": 0.0, "states_at_fermi_level_per_eV_per_atom": 0.21, "unenhanced_sommerfeld_coefficient_mJ_per_K2_per_mol_of_atoms": 0.5, "density_g_per_cm3": 4.72, "volume_Å3_per_atom": 30.4, "magnetic_order": "antiferromagnetic", "kind_of_order_is_decided_in_this_method": false, "net_moment_μB_per_formula_unit": 0.0, "formation_energy_with_spin_orbit_eV_per_atom": -1.28, "band_gap_with_spin_orbit_eV": 0.0, "states_at_fermi_level_with_spin_orbit_per_eV_per_atom": 0.14, "dimensions_of_bonding": 3, "is_polar": false, "nearest_neighbours_Å": {"Ag–Br": 2.57, "Pu–Br": 2.74, "Na–Br": 2.86}, "neighbours": {"Na": "6 Br (2 at 2.86, 2 at 2.90 and 2 at 3.00 Å) [NaBr₆ octahedron, angles 81 to 94°]", "Ag": "6 Br (2 at 2.57 and 4 at 2.88 Å, the nearest two 180° apart) [AgBr₆ octahedron, uneven bonds, angles 82 to 98°]", "Pu": "6 Br (2 at 2.74 and 4 at 2.77 Å) [PuBr₆ octahedron, angles 86 to 94°]", "Br1": "1 Ag at 2.57 Å and 2 Na at 2.86 Å", "Br2": "1 Pu at 2.74 Å and 2 Na at 2.90 Å", "Br3": "1 Pu at 2.77 Å, 1 Ag at 2.88 Å and 1 Na at 3.00 Å"}, "lowest_mixture_of_other_formulas": [{"formula": "Na2PuBr6", "space_group": "Pnnm", "share_of_atoms": 0.75, "formation_energy_eV_per_atom": -1.68, "structure_is_from": "Alexandria"}, {"formula": "Ag3Br4", "space_group": "C2/m", "share_of_atoms": 0.194, "formation_energy_eV_per_atom": -0.397, "structure_is_by_analogy": true}, {"formula": "Br2", "share_of_atoms": 0.056}], "energy_above_that_mixture_meV_per_atom": 60}, "structure": {"cell": {"a": 6.463, "b": 8.414, "c": 6.724, "beta": 93.7}, "sites": [["Na", "2i", 0, 0.2386, 0], ["Ag", "1g", 0.5, 0, 0.5], ["Pu", "1h", 0.5, 0.5, 0.5], ["Br", "2m", 0.2691, 0, 0.175], ["Br", "2n", 0.2546, 0.5, 0.1529], ["Br", "4o", 0.2609, 0.2585, 0.6469]], "relaxed_in": "r²SCAN+rVV10", "before_relaxation": {"source": "a calculated one from the Alexandria database", "space_group": "P2/m", "cell": {"a": 6.642, "b": 8.88, "c": 6.93, "beta": 96.31}, "sites": [["Na", "2i", 0, 0.2357, 0], ["Ag", "1g", 0.5, 0, 0.5], ["Pu", "1h", 0.5, 0.5, 0.5], ["Br", "2m", 0.2455, 0, 0.1903], ["Br", "2n", 0.2436, 0.5, 0.1618], ["Br", "4o", 0.2774, 0.2771, 0.647]]}}, "notes_on_the_results": {"notes": ["The states at the Fermi level are averaged over about 0.1 eV. Its bands overlap so little that this average may be what gives it most of them, so they and the Sommerfeld coefficient are only rough.", "Through its 6 Br, Na shares edges with 2 Na, and corners with 4 Ag and 4 Pu. Through its 6 Br, Ag shares edges with 2 Pu, and corners with 8 Na. Through its 6 Br, Pu shares edges with 2 Ag, and corners with 8 Na.", "The magnetic order is undecided, since the lowest states are too close to rank with confidence.", "It has no gap, as the valence and conduction bands overlap, by at least 0.09 eV. r²SCAN puts the filled 5f levels of plutonium too high and the empty ones too low, which can close a gap.", "With spin–orbit coupling it has no gap, as the valence and conduction bands overlap by at least 0.05 eV. Without it there is none, as they overlap by at least 0.09 eV. The two overlaps come from different k-points, so a change in them needn't all be the coupling's."]}, "run_times": {"relaxation_and_ground_state": ["The learned potential PET-OMat, first guess at the structure, which DFT may not use (12 atoms): 7 s on 4 vCPUs (AMD EPYC).", "r²SCAN+rVV10 single point (12 atoms, 24 k-points, spin-polarised): 3.1 min on 4 vCPUs (Intel Xeon).", "r²SCAN+rVV10 single point, 15 runs (spin-polarised): from 13 s (12 atoms, 80 k-points, light settings) to 3.5 min (12 atoms, 240 k-points) on 16 vCPUs, summing to 15 min.", "r²SCAN+rVV10 single point (24 atoms, 128 k-points, spin-polarised): 17 min on 32 vCPUs (Intel Xeon).", "r²SCAN+rVV10 relaxation (12 atoms, 108 k-points, spin-polarised, 7 steps): 1.8 min on 16 vCPUs (AMD EPYC).", "r²SCAN+rVV10 relaxation (24 atoms, 128 k-points, spin-polarised, 5 steps): 22 min on 32 vCPUs (Intel Xeon).", "r²SCAN+rVV10 single point with band energies, 3 runs (24 atoms, 128 k-points, spin-polarised): from 2.4 min (bands at 127 k-points) to 9.2 min (bands at 25 k-points) on 16 vCPUs, summing to 18 min.", "r²SCAN+rVV10 single point with density of states (24 atoms, 36 k-points, 288-point k-mesh for the density of states, spin-polarised): 2.7 min on 16 vCPUs (AMD EPYC).", "r²SCAN+rVV10+SOC single point with density of states (24 atoms, 36 k-points, 288-point k-mesh for the density of states): 55 min on 16 vCPUs (Intel Xeon).", "r²SCAN+rVV10+SOC single point with band energies (24 atoms, 36 k-points, bands at 13 k-points): 68 min on 16 vCPUs (Intel Xeon).", "Together these used 64 vCPU-hours."]}}